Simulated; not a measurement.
{"formula": "BN", "space_group": "F-43m", "property": "point defect", "of": {"defect": "O on N's site"}, "method": {"name": "HSE06 supercell at one k-point, with the atoms relaxed from where r²SCAN left them after a search in PBEsol, and corrected for its size, with r²SCAN's changes of energy in a larger supercell of 280 atoms", "program": "VASP 6.6.1, with our DFT code for the band gap and the permittivities, and pydefect 0.10.1 for the correction", "known_error": "Twenty donors' levels were 0.13 eV from measured ones on average, but the eight deeper than 0.1 eV were 0.3 off and the worst 1.2; those tests had no larger supercell and no relaxation in the hybrid."}, "notes": ["Charges from +1 to −1 were calculated, in a supercell of 128 atoms whose images lie 10.2 Å apart. There, at one mean-value k-point, away from Γ, VASP relaxed eight defect structures with PBEsol, and then, with r²SCAN, the best at each charge that the defect held. A relaxation stops, often at its first step in the second functional, once it is predicted to gain under 4 meV more in the first or 8 meV in the second, and that gain is counted. One that runs out of steps may have up to 50 meV left. The size correction (after Kumagai and Oba) uses a static permittivity of 6.9.", "Only the nearest neighbours are listed, so longer bonds may be left out.", "The remaining notes are on the crystal's structure and ground state.", "The measured crystal that matches it was made under high pressure, and may be only metastable at normal pressure.", "A real form can lie above another if it is made at high pressure or temperature. DFT can also misrank two forms, as r²SCAN puts rutile above anatase, and hcp Co above bcc.", "The gap in r²SCAN is typically 20 to 30% too narrow, by our tests."], "caution": "Some of these results are doubtful; see the notes after them.", "structure": {"cell": {"a": 3.61}, "sites": [["B", "4a", 0, 0, 0], ["N", "4c", 0.25, 0.25, 0.25]], "relaxed_in": "r²SCAN", "starting_structure": "a measured one from the Crystallography Open Database"}, "values": {"host_band_gap_eV": 5.8, "stable_charges": [1, 0], "further_charges_may_be_stable": true, "transition_levels": [{"charges": "+1/0", "above_valence_band_eV": 5.49, "below_conduction_band_eV": 0.31}], "capture_of_a_carrier": {"charge_before": 0, "captures": "hole", "zero_phonon_line_eV": 5.49, "relaxation_energy_eV": 0.97, "mean_phonon_energy_meV": 90, "huang_rhys_factor": 10.7, "classical_barrier_to_nonradiative_capture_eV": 5.27, "emission_peak_if_radiative_eV": 4.52, "emission_width_at_300_K_eV": 0.72}}, "measured": ["Measured on BN (hexagonal, P63/mmc): defect level below the conduction band 0.56 eV (for O, donor, O on N site, temperature-dependent resistivity).", "Measured on BN (h-BN, P63/mmc): defect level below the conduction band 0.6 eV (for O, donor, O on N site)."], "ground_state": {"method": "r²SCAN", "program": "our DFT code", "energy_above_hull_meV_per_atom": 59, "magnetic_order": "none"}, "notes_on_the_results": {"notes": ["VASP then relaxed the perfect cell and four of the defect's structures in HSE06, on the same lattice. The perfect cell's atoms hardly moved. The valence-band top is the perfect cell's highest level, moved by r²SCAN's step from its k-point to the true top, and the gap of 5.8 eV is HSE06's by our DFT code.", "With r²SCAN, VASP also relaxed the states that are stable or nearly so in a larger supercell, of 280 atoms whose images lie 13.0 Å apart, and corrected them likewise. That changed their energies by −0.03 eV at +1 and 0.00 eV at 0. HSE06 wasn't run in that cell, and its energies at those charges are given the same changes.", "As the Fermi level rises through the gap, the defect's charge goes from +1 to 0. (+1/0) lies 5.49 eV above the valence-band top and 0.31 eV below the conduction-band bottom. No negative state was found to be stable in the gap (but no starting structure put a second electron into the first one's distortion).", "Counting from the valence-band top, the study from r²SCAN's energies, in the same gap, has (+1/0) at 5.20 eV. That study's energy at a charge of 0 isn't plain r²SCAN's, whose self-interaction tends to spread a carrier. The trapped electron's energy is taken from its orbital, as calculated in the same structure without that carrier. Not all of that study's levels are settled.", "At a charge of +1, it has 4 B at 1.64 Å, where N had 4 B at 1.56 Å. At a charge of 0, with one unpaired electron and 57% of the atoms' spin on one B, it has 3 B at 1.54 Å, where N had 4 B at 1.56 Å.", "The defect's own relaxation in HSE06 gained 0.00 eV at +1, 0.01 eV at 0 and 0.01 eV at −1. With self-interaction taken out, the study in r²SCAN traps an electron 0.60 eV from the conduction-band bottom, at a charge of 0. Methods can differ by half an eV or more on such a carrier, even on one structure.", "At a charge of 0 the defect can capture a hole from the valence-band top, which frees 5.49 eV. The atoms then move, by 1.4 amu^½ Å in mass-weighted distance, and give 0.97 eV to phonons, so the emission peaks at 4.52 eV. Of that relaxation, 0.15 eV is the correction for the cell's size, mostly for the ions' polarisation beyond it. The motion and its forces are only those within the cell. By the forces that set off that motion, the phonons' mean energy is 90 meV, and so the Huang–Rhys factor is 11. That makes the band 0.70 eV wide at half its height in the cold, and 0.72 eV at 300 K. The two states' parabolas cross 5.3 eV up, which is the classical barrier to capture without light. Any error in HSE06's gap passes into these energies. Stiff modes rule the phonons' mean energy, so the Huang–Rhys factor is a lower bound. In our one test, HSE06 put the emission of C in GaN 0.6 eV too low.", "HSE06 often makes so wide a gap too narrow, by a few tenths of an eV or, in the widest, by over 2 eV, so levels may lie further from one edge or both than is given, and one just inside the true gap may be missed.", "The remaining notes are on the crystal's structure and ground state.", "The crystal lies 59 meV per atom above another structure of this formula, a measured one (COD 9008997) in space group P6_3/mmc, whose strongest bonds, judged by their lengths, form layers."]}, "run_times": {"this_property": ["Our DFT code, r²SCAN single point (2 atoms, 9×9×9 k-mesh): 5 s on 4 vCPUs (AMD EPYC).", "Our DFT code, HSE06 single point with band energies (2 atoms, 432 k-points, bands at 1 k-point): 8 s on 16 vCPUs (AMD EPYC).", "Our DFT code, r²SCAN single point with band energies (2 atoms, 11×11×11 k-mesh, bands at 4 k-points): 2 s on 4 vCPUs (Intel Xeon 6975P-C).", "Our DFT code, r²SCAN DFPT Γ-point phonons, permittivity and Born charges with their ground state (2 atoms, 9×9×9 k-mesh, 9×9×9 k-mesh for the density and further k-points of its own for the field's response): 5 s on 4 vCPUs (Intel Xeon 6975P-C).", "pydefect, finite-size charge corrections, 16 runs: 2 to 4 s each on 4 vCPUs, summing to 45 s.", "Its runs, timed or not, include those on the perfect crystal, and the semilocal search for the defect's structures."]}}